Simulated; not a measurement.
{"formula": "Pu2Pd2In", "space_group": "P4/mbm", "property": "Bader charges", "method": {"name": "r²SCAN, with Bader's analysis of the density", "program": "our DFT code", "known_error": "In our tests on over 100 crystals, our DFT code's and VASP's mean charges of an element differed by 0.01 e in the median, and by about 0.3 e at most, in perchlorates, where our DFT code's match a calculation with all the electrons."}, "notes": ["A Bader charge is not an oxidation state: in a salt it's usually smaller, and in an alloy it also counts how the atoms share the space.", "Our own script averages the atoms' charges, and gives any maximum of the density on a bond between two like atoms of a non-metal or metalloid to those atoms.", "Electrons between the atoms, as in an electride, count as an atom's unless the density has a maximum there.", "The values leave out spin–orbit coupling.", "The remaining notes are on the crystal's structure and ground state.", "A partly filled 5f shell has several states in r²SCAN, and a calculation can end in one that is up to 0.1 eV per atom above the lowest, with another gap and another ranking of the magnetic orders. In our tests, r²SCAN's volumes for metals with moments on plutonium ran from 6% too small to 10% too large.", "The ground state's moments on plutonium are the spins alone, without the orbital moments that spin–orbit coupling brings. The real moments on plutonium, and their order, may be quite different, and in many such metals they vanish.", "DFT can miss strong correlation in the 5f bands of plutonium, so the real states at the Fermi level may be quite different.", "r²SCAN can give a metal moments that are too large, or that the real one lacks, and can choose the wrong order."], "caution": "The crystal's structure or ground state is in some doubt; see the notes after the results.", "structure": {"cell": {"a": 7.675, "c": 3.89}, "sites": [["Pu", "4g", 0.1769, 0.6769, 0], ["Pd", "4h", 0.372, 0.872, 0.5], ["In", "2b", 0, 0, 0.5]], "relaxed_in": "r²SCAN", "starting_structure": "a calculated one from the Materials Project"}, "values": {"mean_charges_e": {"Pu": 1.27, "Pd": -1.12, "In": -0.31}, "mean_basin_volumes_Å3": {"Pu": 21.9, "Pd": 22.5, "In": 25.8}}, "ground_state": {"method": "r²SCAN", "program": "our DFT code", "energy_above_hull_meV_per_atom": 0, "magnetic_order": "antiferromagnetic"}, "notes_on_the_results": {"notes": ["The remaining notes are on the crystal's structure and ground state.", "In its magnetic order, a distortion strains the crystal by up to 0.2% and shifts atoms by up to 0.03 Å, which is averaged out in the structure that is given."]}, "run_times": {"this_property": ["Our DFT code, r²SCAN single point with Bader charges (20 atoms, 200 k-points, spin-polarised): 1.8 min on 16 vCPUs (AMD EPYC)."]}}